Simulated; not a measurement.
{"formula": "ZrPt2Zn", "space_group": "Pmmn", "property": "plasma frequency and Fermi velocity", "method": {"name": "r²SCAN", "program": "The DFT code and BoltzTraP2 26.3.1", "known_error": "In our tests on 28 metals, its plasma frequencies missed the measured ones by 13% in the median and were mostly too high, most of all in the magnets Fe and FeSn, at 1.7 and 2.6 times the measured."}, "notes": ["BoltzTraP2 interpolated the bands from 270 irreducible k-points. The sums over the Fermi surface are at 300 K, without spin–orbit coupling. The plasma frequency is Drude's, unscreened. All electrons are taken to have one mean free path λ, which isn't calculated. Correlations that make electrons heavier are left out."], "values": {"plasma_frequency_eV": 4.45, "rms_fermi_velocity_1e5_m_per_s": 6.06, "resistivity_times_mean_free_path_1e-16_ohm_m2": 15.9, "lowest_plasma_frequency_eV": 3.69, "highest_plasma_frequency_eV": 5.17, "resistivity_times_mean_free_path_along_best_axis_1e-16_ohm_m2": 12.0, "resistivity_times_mean_free_path_along_worst_axis_1e-16_ohm_m2": 22.4}, "structure": {"origin_choice": 2, "cell": {"a": 4.682, "b": 5.69, "c": 4.863}, "sites": [["Zr", "2a", 0.25, 0.25, 0.1654], ["Pt", "4e", 0.25, 0.5002, 0.6834], ["Zn", "2b", 0.25, 0.75, 0.2063]], "relaxed_in": "r²SCAN", "starting_structure": "a calculated one from the Open Quantum Materials Database"}, "ground_state": {"method": "r²SCAN", "program": "dft", "energy_above_hull_meV_per_atom": 0, "magnetic_order": "none"}, "notes_on_the_results": {"notes": ["The plasma frequency is 5.17 eV along a, 4.37 along c and 3.69 along b, with a root mean square of 4.45. On their own k-mesh, these sums have 0.34 states per eV and atom at the Fermi level.", "The resistivity times λ is 12.0 × 10⁻¹⁶ Ω m² along a, 16.5 along c and 22.4 along b, with a harmonic mean of 15.9."]}, "run_times": {"this_property": ["r²SCAN single point with band energies (8 atoms, 336 k-points, bands at 108 k-points): 24 s on 4 vCPUs (AMD EPYC).", "r²SCAN single point with band energies, 2 runs (8 atoms, 336 k-points): 11 s (bands at 270 k-points) and 13 s (bands at 320 k-points) on 16 vCPUs (AMD EPYC).", "BoltzTraP2, band interpolation and Boltzmann transport, 2 runs (8 atoms, 5 bands): 6 s (108 irreducible k-points) and 6 s (270 irreducible k-points) on 4 vCPUs (Intel Xeon).", "Together these used 8.8 vCPU-minutes."]}}